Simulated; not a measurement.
{"formula": "Y2NiCu", "space_group": "Amm2", "property": "phonon-limited electrical resistivity", "method": {"name": "Harmonic phonons and their coupling to the electrons by linear response in r²SCAN, without spin–orbit coupling, and then the Boltzmann equation, whose result our own script scales to the converged plasma energy", "program": "dft", "known_error": "In our tests it gave 0.35 to 1.6 times the measured resistivities of 37 compounds, and typically 0.85 times."}, "notes": ["The mesh of phonons stands for a supercell 11 Å wide. The electrons' smearing of 0.4 eV, with which the phonons were calculated, can hide a weak charge-density wave. For the sums over the Fermi surface, the phonons and their coupling were interpolated onto a much denser mesh.", "The resistivity that is given without an axis is the inverse of the conductivity's mean over directions, the mean free path is a mean too, and the plasma energy a root mean square.", "In our tests on 20 superconductors, λ in r²SCAN was typically 1.5 times the value inferred from experiment."], "caution": "Some of these results are doubtful; see the notes after them.", "values": {"resistivity_300K_microohm_cm": 24, "resistivity_by_axis_300K_microohm_cm": {"a": 18, "b": 22, "c": 42}, "resistivity_rise_300K_percent_per_K": 0.35, "resistivity_77K_microohm_cm": 4.4, "resistivity_of_8nm_wire_along_best_of_three_axes_300K_microohm_cm": 29, "current_weighted_mean_free_path_300K_nm": 6.6, "drude_lifetime_300K_fs": 13, "electronic_thermal_conductivity_by_wiedemann_franz_300K_W_per_m_K": 30, "plasma_energy_eV": 4.0, "plasma_energy_by_axis_eV": {"a": 4.5, "b": 4.2, "c": 3.1}, "root_mean_square_fermi_speed_1e6_m_per_s": 0.46, "states_of_both_spins_at_fermi_level_per_eV_per_atom": 0.59, "electron_phonon_coupling_lambda": 0.32, "transport_electron_phonon_coupling": 0.32, "phonon_energy_below_which_half_of_the_transport_coupling_lies_meV": 14, "phonon_energy_below_which_half_of_the_resistivity_at_77K_lies_meV": 12}, "structure": {"cell": {"a": 4.345, "b": 3.752, "c": 10.182}, "sites": [["Y", "2a", 0, 0, 0], ["Y", "2b", 0.5, 0, 0.2774], ["Ni", "2a", 0, 0, 0.7085], ["Cu", "2b", 0.5, 0, 0.569]], "relaxed_in": "r²SCAN", "starting_structure": "a guess, made by putting other elements into another crystal's structure, and relaxing or resizing it with learned potentials"}, "ground_state": {"method": "r²SCAN", "program": "dft", "energy_above_hull_meV_per_atom": 5, "magnetic_order": "none"}, "notes_on_the_results": {"notes": ["In μΩ cm, the resistivity is 1207 times the transport coupling, λ_tr, over the square of the plasma energy in eV, times 0.97 for how fully 300 K excites the phonons, and times 1.01 for the rest: the current favours the states that scatter least, and the bands change within kT of the Fermi level. The rise with temperature and the value at 77 K are by Ziman's formula, which at 77 K lay 10 to 80% above the full Boltzmann equation in our tests.", "The wire is a square one along a, the best of three directions at right angles, whose walls scatter every electron diffusely. Wires in other directions may differ: in our two tests on cubic metals, they gave up to 7% more in NiAl, and about twice as much in ReO₃.", "The mean free path isn't scaled to the converged plasma energy, and its convergence with the mesh for the Fermi surface wasn't checked. With an eighth of the points on the mesh for the Fermi surface, the resistivity comes out within 1%, and the wire's differs by 1%. The full mesh's density of states is within 3% of the converged one. The phonons' own mesh wasn't refined. The phonons were calculated directly at none of the wavevectors that would double the primitive cell, so an instability there could be missed.", "The remaining notes are on the crystal's structure and ground state.", "Learned potentials relaxed some other structures of this formula and put them higher, and DFT didn't calculate them, so one may still be lower."]}, "run_times": {"this_property": ["r²SCAN single point (4 atoms, 120 k-points): 6 s on 4 vCPUs (Intel Xeon).", "r²SCAN relaxation (4 atoms, 480 k-points, 5 steps): 39 s on 4 vCPUs (Intel Xeon).", "r²SCAN relaxation (4 atoms, 2,808 k-points, 5 steps): 33 s on 16 vCPUs (Intel Xeon).", "r²SCAN DFPT electron–phonon coupling with its ground state, Boltzmann resistivity and Eliashberg equations (4 atoms, 9×9×9 k-mesh, 3×3×3 q-mesh, 22×22×22 fine k- and q-mesh): 15 min on 60 vCPUs (Intel Xeon).", "Together these used 15 vCPU-hours."]}}